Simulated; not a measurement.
{"formula": "Na2PdTeO6", "space_group": "P-31c", "property": "refractive index and optical absorption", "method": {"name": "r²SCAN by independent particles, moved to HSE06's gap, without excitons, local fields, phonons or spin–orbit coupling", "program": "dft", "known_error": "In our tests on 54 crystals with direct gaps over 1.2 eV, it missed the refractive index measured below the gap by 3% on average, while Abbe numbers were about a quarter too high, and absorption near the edge was often only half the measured."}, "notes": ["If p, d or f levels of Te form a band edge, spin–orbit coupling mixes them, which can brighten a weak or forbidden transition, though not one that parity forbids.", "If this gap lies between the filled and the empty d levels of Pd, excitations within that shell can absorb light far below it.", "The onsets share the error of HSE06's gap. We have no test on such crystals, and in our tests on nine compounds of Pd, Pt or Ir without moments, none an oxide, fluoride or chloride, HSE06 missed the measured gap by 0.3 eV on average, either way.", "Coordinates of k are in the reciprocal axes of the conventional cell.", "The remaining notes are on the crystal's structure and ground state.", "In our tests on compounds of Rh, Ir, Pd, Pt or Au with oxygen or a halogen, the gap in r²SCAN was typically 30 to 50% narrower than HSE06's, which may itself be too wide."], "structure": {"cell": {"a": 5.219, "c": 10.478}, "sites": [["Na", "4f", "1/3", "2/3", 0.5346], ["Pd", "2c", "1/3", "2/3", 0.25], ["Te", "2a", 0, 0, 0.25], ["O", "12i", 0.0367, 0.3256, 0.1456]], "relaxed_in": "r²SCAN", "starting_structure": "a guess, made by putting other elements into another crystal's structure, and relaxing or resizing it with learned potentials"}, "values": {"refractive_index_at_long_wavelengths": 2.09, "electronic_permittivity": 4.36, "refractive_index_at_589_nm": 2.18, "refractive_index_at_589_nm_by_polarisation": {"across c": 2.27, "along c": 2.0}, "birefringence_at_long_wavelengths": 0.22, "birefringence_at_589_nm": 0.268, "abbe_number": 14, "onset_of_direct_absorption_at_1_per_μm_eV": 3.53, "onset_above_band_gap_eV": 0.12, "onset_of_direct_absorption_at_10_per_μm_eV": 3.77, "direct_absorption_at_589_nm_per_μm": 0, "efficiency_of_an_ideal_solar_cell_0.5_μm_thick_by_direct_absorption_percent": 1.1}, "ground_state": {"method": "r²SCAN", "program": "dft", "energy_above_hull_meV_per_atom": 0, "magnetic_order": "none"}, "notes_on_the_results": {"notes": ["Every transition is moved up by 1.31 eV, which makes the least direct gap 3.41 eV, as in HSE06. That is also its band gap.", "The transition across r²SCAN's least direct gap, at a point near k = (0.67, −0.33, 0.27), is forbidden or nearly so: its Kane energy 2|p|²/m is under 0.01 eV. The first transition at that point whose mean Kane energy is 1 eV or more lies 1.98 eV higher.", "The polarisations' onsets lie close together: their spread, from where one reaches 1 per μm to where all do, is 0.05 eV.", "Up to 10 eV, the mean ε₂, smoothed by 0.1 eV, has 5 peaks, of which the lowest in energy and the most prominent are 4.3 at 4.1 eV, 6.1 at 5.1 eV, 6.6 at 6.0 eV and 5.5 at 6.5 eV."]}, "run_times": {"this_property": ["HSE06 single point with band energies (20 atoms, 48 k-points, bands at 3 k-points): 35 s on 16 vCPUs (Intel Xeon).", "r²SCAN single point with independent-particle optics (20 atoms, 75 k-points, 154 bands, k·p interpolation between the k-points): 1.8 min on 4 vCPUs (Intel Xeon).", "r²SCAN single point with independent-particle optics (20 atoms, 75 k-points, 1 k-point for the optics, 38 empty bands): 35 s on 4 vCPUs (Intel Xeon).", "Together these used 19 vCPU-minutes."]}}